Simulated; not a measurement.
{"formula": "Bi4FeS7", "space_group": "C2/m", "property": "band gap", "method": {"name": "HSE06, without phonons or spin–orbit coupling", "program": "dft", "known_error": "In our tests on 44 magnetic insulators of 3d metals, HSE06 missed the measured gap, mostly an edge of absorption, by 0.7 eV on average, and was usually too wide."}, "notes": ["Whether the gap is direct is judged in the zone of the magnetic cell, which is twice as large as the crystal's primitive cell and folds its bands.", "Spin–orbit coupling, which is left out, may narrow this gap.", "In our tests on 266 insulators with bismuth, it took 0.45 eV off the gap in the median, and up to 1.7.", "HSE06 can open a false gap in a magnetic chalcogenide, pnictide or intermetallic compound of V, Cr, Fe, Co or Ni that is really a metal, or make a real gap far too wide: in one of our tests three times the measured one.", "HSE06 with spin–orbit coupling isn't set up here for magnets.", "The remaining notes are on the crystal's structure and ground state.", "r²SCAN's large moments can open a gap in a chalcogenide or pnictide of Fe, Co or Ni that is really a metal, as FeSe is, though a real gap may also be over twice as wide.", "r²SCAN can choose the wrong magnetic order, or give one to a crystal that really has none."], "values": {"band_gap_eV": 1.77, "gap_type": "indirect", "least_direct_gap_eV": 1.8, "band_gap_with_spin_orbit_eV": null}, "structure": {"cell": {"a": 12.749, "b": 3.984, "c": 11.937, "beta": 104.32}, "sites": [["Bi", "4i", 0.1203, 0, 0.4234], ["Bi", "4i", 0.3175, 0, 0.1562], ["Fe", "2a", 0, 0, 0], ["S", "2d", 0, 0.5, 0.5], ["S", "4i", 0.0306, 0, 0.8102], ["S", "4i", 0.2535, 0, 0.6396], ["S", "4i", 0.3535, 0, 0.9505]], "relaxed_in": "r²SCAN", "starting_structure": "a measured one from the Crystallography Open Database"}, "ground_state": {"method": "r²SCAN", "program": "dft", "energy_above_hull_meV_per_atom": 31, "band_gap_eV": 0.63, "band_gap_with_spin_orbit_eV": 0.0, "magnetic_order": "antiferromagnetic"}, "run_times": {"this_property": ["HSE06 single point with band energies (24 atoms, 20 k-points, bands at 2 k-points, spin-polarised): 10 min on 32 vCPUs (AMD EPYC)."]}}